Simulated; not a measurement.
{"material": "amorphous SiO₂/largely crystalline HfO₂ with an oxide layer of U", "family": "dipole layers between amorphous silica and largely crystalline hafnia", "design": {"dopant": "U", "codopant": null, "share": 50}, "added_cations_1e14_per_cm2": {"U": 7.26}, "method": "Learned potentials made this structure. NEP89 quenched the two films, and PET-MAD relaxed them, and then, with every mass set to 25 u, melted the middle of the stack at 5000 K, held it at 3200 K for 4.5 ps, cooled it to 1400 K in 9 ps and then to 100 K, and relaxed it. r²SCAN at 500 eV (PAW, Γ point, dipole correction) then relaxed it for up to 12 steps, towards 0.12 eV/Å. Atoms tagged 0 stayed where the potentials put them, and those tagged 2 moved as one body. The undoped stacks' and crystalline oxides' values were calculated beforehand in the DFT code, with the same PAW files. A threshold shift is the vacuum step of a blank, which is the same stack with a layer of HfO₂, less this stack's.", "check_against_measurements": "This method missed its check: for six elements, differences between mean shifts were 0.32 V off, where 0.25 was allowed and predicting no change gives 0.44. That supports a large change's direction, and not its size. The other quantities are unchecked. No measured shift was compared for U.", "limits": "There is no silicon channel, gate metal or fixed charge, and the layer was put at the interface by hand. The potentials have no explicit long-range electrostatics. PET-MAD's energies favour large dipoles more than r²SCAN's do, so it probably exaggerates differences between layers. The slab's free faces can set its gap. The melt's height is fixed by an assumed volume for each oxide, which the added thickness mostly repeats.", "note": "This is one small glass. Its step scatters from glass to glass by 0.6 to 1.2 V, depending on the layer, so only the mean of many is a prediction. A state's shares are as the DFT code divides it among the atoms, and another division would give other shares.", "zero_of_the_shifts": "The blank only adds HfO₂ to HfO₂, which should shift nothing, yet its vacuum step lies 0.26 ± 0.05 V from that of the stack with no layer, for an unknown cause. So the zero of these shifts is unsure by about that much, and those from the blank were mostly more negative than the measured ones.", "threshold_shift_of_all_cells_V": {"mean": -0.264, "standard_error": 0.067, "cells": 119, "mean_from_the_stack_with_no_layer": -0.005}, "r2SCAN": {"vacuum_step_hafnia_less_silica_eV": -0.993, "slab_gap_eV": 1.409, "highest_filled_state_shares": {"Si": 0.0, "O": 0.91, "Hf": 0.06, "U": 0.03}, "lowest_empty_state_shares": {"Si": 0.0, "O": 0.1, "Hf": 0.0, "U": 0.9}, "threshold_shift_V": -0.403, "largest_force_left_eV_per_angstrom": 0.108, "dopants": {"U": {"effective_coordination_number": 4.28, "oxygen_bond_angstrom": 2.003, "share_of_its_oxygens_on_Si": 0.24, "share_of_its_oxygens_on_Hf": 0.5}}, "Si_O_Si_bridges": 44, "oxygens_on_one_Si": 8, "O_O_bonds": 0}, "structure_from_the_learned_potentials": {"cell_angstrom": [10.5, 10.5, 30.0], "elements": "Si O O Si O O O O O O O O O O Si O O O O Si O Si O Si O O O Si O O Si O Si Si O O O O O Si O O Si Si Si Si Si O O O O O O Si Si O O O Si Si Si Si O O O O O O Si Si O O O O Hf O O Hf Hf O O Hf O O O O O Hf Hf O O Hf Hf O O Hf O O O O O Hf O O O Hf Hf Hf O O Hf O O O Hf O O O O O O O O Hf O Hf Hf Hf Hf O O O O O O O O Hf Hf Hf Hf O O O O O O O O O U U O U O O O U U O O O O O O O O U O O O O O O U U", "tags": "10011111001101001000000010101101100110010001010000011001001111001111100122122122222111111222112121112121222112121222112211221121211122121222111111111111111111111111111111111111", "positions_angstrom": [[4.982, 4.859, 9.57], [6.033, 1.217, 6.079], [3.886, 8.082, 8.395], [5.701, 6.426, 12.25], [0.488, 5.048, 9.302], [2.443, 8.331, 14.783], [0.221, 0.528, 8.888], [6.221, 3.81, 9.908], [4.447, 2.524, 7.805], [1.002, 2.716, 5.042], [10.164, 3.307, 17.797], [7.681, 2.005, 11.019], [8.086, 0.843, 7.765], [1.592, 8.138, 9.591], [3.244, 1.565, 8.335], [6.092, 9.52, 7.611], [8.804, 5.856, 17.717], [9.304, 9.105, 7.814], [6.905, 5.936, 5.807], [1.547, 9.244, 5.646], [5.449, 5.414, 8.058], [9.769, 4.477, 8.275], [0.288, 3.91, 7.174], [2.596, 6.413, 5.769], [5.409, 8.688, 14.786], [10.462, 9.365, 5.367], [8.641, 10.276, 10.154], [6.982, 0.121, 6.781], [4.388, 8.355, 19.398], [3.326, 4.437, 9.688], [2.14, 1.703, 5.657], [8.716, 4.392, 11.122], [8.414, 6.394, 13.536], [4.805, 9.402, 8.582], [7.857, 9.764, 5.713], [8.743, 3.372, 8.889], [5.998, 8.026, 12.03], [8.753, 5.523, 7.584], [1.642, 5.239, 5.171], [1.781, 4.891, 10.34], [5.622, 3.816, 5.906], [9.032, 7.354, 5.75], [8.516, 5.862, 6.02], [8.856, 0.926, 11.306], [4.952, 2.414, 6.255], [1.025, 0.97, 10.263], [9.152, 8.893, 6.178], [4.192, 6.049, 5.749], [2.104, 0.169, 5.105], [2.278, 7.878, 5.064], [9.487, 4.816, 5.159], [2.413, 1.73, 9.754], [1.485, 10.4, 11.377], [5.515, 5.344, 6.422], [2.284, 7.912, 8.146], [5.275, 9.602, 10.089], [2.138, 6.531, 7.324], [2.01, 1.713, 7.293], [9.203, 10.483, 8.652], [2.068, 7.817, 11.113], [9.946, 4.437, 12.201], [7.783, 3.419, 10.229], [3.814, 0.082, 8.173], [1.738, 9.137, 7.249], [5.962, 6.742, 16.828], [10.282, 1.72, 11.067], [5.187, 5.932, 10.79], [3.418, 8.576, 11.675], [4.934, 9.194, 11.599], [0.465, 4.179, 5.584], [3.65, 2.209, 5.307], [5.416, 10.356, 12.593], [7.413, 10.17, 24.892], [2.165, 3.159, 24.909], [1.368, 8.436, 16.637], [2.166, 10.164, 24.897], [4.609, 6.656, 24.958], [2.708, 8.435, 20.895], [6.038, 3.159, 23.417], [9.853, 3.163, 24.955], [7.413, 3.167, 24.885], [0.793, 10.165, 23.425], [9.854, 6.666, 24.949], [10.326, 1.872, 15.614], [7.088, 7.606, 18.973], [1.277, 10.197, 17.541], [3.512, 5.229, 18.698], [7.237, 1.358, 20.771], [7.402, 4.757, 20.864], [2.165, 6.666, 24.907], [4.609, 3.154, 24.953], [0.795, 3.166, 23.434], [2.527, 4.938, 20.807], [6.205, 3.156, 21.369], [10.178, 4.914, 23.14], [10.251, 3.407, 19.826], [2.201, 8.412, 22.945], [0.996, 10.126, 21.243], [6.558, 6.703, 21.253], [0.959, 6.584, 17.387], [7.45, 8.414, 22.94], [2.009, 4.877, 17.24], [10.176, 8.415, 23.134], [3.686, 1.099, 19.042], [2.204, 4.917, 22.952], [8.708, 8.414, 24.522], [3.457, 1.407, 24.53], [10.36, 9.901, 19.505], [1.12, 6.589, 21.23], [7.451, 4.922, 22.936], [2.417, 1.314, 20.834], [4.608, 10.157, 24.956], [9.419, 8.145, 20.37], [9.854, 10.164, 24.948], [8.704, 1.414, 24.519], [7.448, 1.415, 22.934], [0.079, 8.991, 15.095], [2.402, 2.843, 17.329], [10.177, 1.418, 23.135], [4.922, 1.408, 23.134], [3.74, 6.552, 20.971], [3.448, 3.131, 20.446], [4.927, 4.91, 23.143], [3.457, 8.406, 24.531], [6.261, 10.158, 21.359], [7.512, 8.667, 20.702], [8.705, 4.914, 24.522], [0.792, 1.597, 17.285], [6.039, 10.16, 23.423], [7.057, 0.77, 14.816], [1.414, 8.362, 19.352], [8.785, 0.029, 20.666], [2.201, 1.419, 22.946], [4.925, 8.408, 23.14], [8.187, 8.025, 13.596], [7.415, 6.666, 24.901], [1.065, 3.25, 21.356], [0.796, 6.665, 23.431], [6.044, 6.66, 23.428], [3.46, 4.908, 24.536], [0.023, 6.748, 19.353], [1.793, 0.639, 14.216], [1.148, 4.884, 19.271], [8.476, 5.925, 15.093], [7.105, 5.804, 12.759], [0.768, 1.481, 19.456], [6.119, 4.991, 19.258], [6.618, 2.113, 18.953], [7.093, 10.052, 18.867], [0.96, 4.16, 11.584], [5.13, 6.662, 19.094], [9.431, 3.74, 15.638], [9.771, 5.988, 12.755], [8.051, 7.377, 16.973], [7.634, 9.1, 16.182], [4.648, 6.288, 13.466], [0.658, 4.545, 15.598], [7.104, 9.724, 13.828], [1.103, 9.676, 13.449], [2.298, 6.241, 11.067], [7.839, 2.88, 16.176], [9.777, 8.355, 17.883], [9.547, 3.536, 13.479], [5.503, 0.982, 16.956], [0.907, 8.078, 12.254], [8.813, 0.144, 12.72], [3.499, 10.208, 21.171], [4.234, 7.204, 15.363], [8.606, 2.908, 20.75], [3.402, 7.904, 17.041], [9.242, 5.266, 20.186], [9.259, 0.67, 17.921], [5.139, 3.73, 17.121], [3.258, 5.544, 15.826], [4.49, 2.611, 18.333], [7.34, 0.774, 17.347]]}, "structure_after_r2SCAN": {"cell_angstrom": [10.5, 10.5, 30.0], "elements": "Si O O Si O O O O O O O O O O Si O O O O Si O Si O Si O O O Si O O Si O Si Si O O O O O Si O O Si Si Si Si Si O O O O O O Si Si O O O Si Si Si Si O O O O O O Si Si O O O O Hf O O Hf Hf O O Hf O O O O O Hf Hf O O Hf Hf O O Hf O O O O O Hf O O O Hf Hf Hf O O Hf O O O Hf O O O O O O O O Hf O Hf Hf Hf Hf O O O O O O O O Hf Hf Hf Hf O O O O O O O O O U U O U O O O U U O O O O O O O O U O O O O O O U U", "tags": "10011111001101001000000010101101100110010001010000011001001111001111100122122122222111111222112121112121222112121222112211221121211122121222111111111111111111111111111111111111", "positions_angstrom": [[4.971, 4.846, 9.538], [6.033, 1.217, 6.079], [3.886, 8.082, 8.395], [5.709, 6.448, 12.144], [0.484, 5.073, 9.287], [2.502, 8.368, 14.723], [0.231, 0.513, 8.897], [6.2, 3.793, 9.887], [4.447, 2.524, 7.805], [1.002, 2.716, 5.042], [10.52, 3.498, 17.51], [7.674, 2.021, 11.003], [8.086, 0.843, 7.765], [1.576, 8.141, 9.585], [3.244, 1.565, 8.335], [6.092, 9.52, 7.611], [8.85, 5.85, 17.43], [9.304, 9.105, 7.814], [6.905, 5.936, 5.807], [1.547, 9.244, 5.646], [5.449, 5.414, 8.058], [9.769, 4.477, 8.275], [0.288, 3.91, 7.174], [2.596, 6.413, 5.769], [5.47, 8.638, 14.633], [10.462, 9.365, 5.367], [8.647, 10.288, 10.155], [6.982, 0.121, 6.781], [4.585, 8.411, 19.205], [3.319, 4.434, 9.662], [2.14, 1.703, 5.657], [8.709, 4.419, 11.016], [8.438, 6.452, 13.355], [4.805, 9.402, 8.582], [7.857, 9.764, 5.713], [8.738, 3.34, 8.839], [5.988, 8.055, 11.969], [8.753, 5.523, 7.584], [1.642, 5.239, 5.171], [1.787, 4.892, 10.304], [5.622, 3.816, 5.906], [9.032, 7.354, 5.75], [8.516, 5.862, 6.02], [8.859, 0.955, 11.288], [4.952, 2.414, 6.255], [1.022, 1.002, 10.26], [9.152, 8.893, 6.178], [4.192, 6.049, 5.749], [2.104, 0.169, 5.105], [2.278, 7.878, 5.064], [9.487, 4.816, 5.159], [2.415, 1.743, 9.754], [1.474, 10.49, 11.443], [5.515, 5.344, 6.422], [2.284, 7.912, 8.146], [5.286, 9.637, 10.075], [2.138, 6.531, 7.324], [2.01, 1.713, 7.293], [9.206, 10.483, 8.647], [2.057, 7.807, 11.098], [9.944, 4.441, 12.083], [7.767, 3.411, 10.171], [3.814, 0.082, 8.173], [1.738, 9.137, 7.249], [6.035, 6.796, 16.627], [10.266, 1.766, 11.02], [5.188, 5.969, 10.697], [3.402, 8.59, 11.629], [4.909, 9.217, 11.566], [0.465, 4.179, 5.584], [3.65, 2.209, 5.307], [5.378, 10.386, 12.562], [7.573, 10.225, 24.656], [2.325, 3.214, 24.673], [1.445, 8.42, 16.618], [2.325, 10.218, 24.661], [4.768, 6.711, 24.722], [2.825, 8.506, 20.65], [6.198, 3.214, 23.182], [10.012, 3.218, 24.719], [7.572, 3.221, 24.649], [0.952, 10.219, 23.189], [10.014, 6.721, 24.713], [10.311, 1.953, 15.414], [7.23, 7.584, 18.714], [1.322, 10.24, 17.37], [3.617, 5.174, 18.408], [7.367, 1.421, 20.568], [7.524, 4.809, 20.624], [2.325, 6.721, 24.672], [4.769, 3.208, 24.717], [0.954, 3.22, 23.198], [2.668, 4.944, 20.606], [6.353, 3.213, 21.134], [10.338, 4.968, 22.904], [10.403, 3.433, 19.587], [2.361, 8.466, 22.709], [1.154, 10.162, 20.964], [6.673, 6.753, 20.997], [0.964, 6.563, 17.219], [7.609, 8.468, 22.704], [1.945, 4.817, 17.046], [10.336, 8.47, 22.898], [3.742, 1.2, 18.774], [2.364, 4.971, 22.716], [8.867, 8.469, 24.286], [3.617, 1.461, 24.294], [10.451, 9.983, 19.281], [1.262, 6.675, 21.01], [7.611, 4.976, 22.7], [2.57, 1.358, 20.583], [4.768, 10.211, 24.72], [9.541, 8.22, 20.167], [10.014, 10.219, 24.712], [8.864, 1.469, 24.283], [7.608, 1.469, 22.698], [0.101, 8.946, 15.053], [2.565, 2.838, 16.985], [10.337, 1.472, 22.899], [5.081, 1.462, 22.898], [3.864, 6.584, 20.684], [3.616, 3.177, 20.272], [5.086, 4.965, 22.907], [3.617, 8.461, 24.295], [6.4, 10.211, 21.114], [7.619, 8.709, 20.456], [8.864, 4.968, 24.286], [0.922, 1.62, 16.991], [6.199, 10.214, 23.187], [7.018, 0.86, 14.596], [1.556, 8.39, 19.048], [8.913, 0.1, 20.442], [2.361, 1.473, 22.71], [5.085, 8.462, 22.904], [8.252, 8.08, 13.411], [7.574, 6.72, 24.665], [1.191, 3.298, 21.118], [0.955, 6.719, 23.195], [6.204, 6.715, 23.192], [3.62, 4.962, 24.3], [0.131, 6.792, 19.215], [1.797, 0.579, 14.375], [1.286, 4.934, 19.108], [8.473, 5.994, 14.914], [7.123, 5.843, 12.62], [0.911, 1.573, 19.193], [6.177, 4.993, 19.05], [6.725, 2.125, 18.722], [7.26, 10.05, 18.631], [0.972, 4.137, 11.528], [5.182, 6.669, 18.86], [9.471, 3.837, 15.466], [9.796, 5.997, 12.613], [8.125, 7.422, 16.763], [7.704, 9.23, 15.949], [4.638, 6.263, 13.336], [0.672, 4.655, 15.286], [7.095, 9.743, 13.749], [1.072, 9.696, 13.455], [2.3, 6.236, 11.048], [7.926, 2.957, 16.119], [9.84, 8.38, 17.69], [9.495, 3.532, 13.339], [5.607, 0.983, 16.793], [0.911, 8.103, 12.231], [8.849, 0.181, 12.708], [3.646, 10.256, 20.913], [4.242, 7.156, 15.221], [8.731, 2.969, 20.457], [3.48, 7.796, 16.964], [9.359, 5.311, 19.936], [9.389, 0.826, 17.756], [5.281, 3.734, 16.808], [3.235, 5.527, 15.623], [4.594, 2.717, 18.082], [7.453, 0.83, 17.145]]}, "run_times": ["melt and quench of 2 cells with the learned potential PET-MAD, 64 runs (176 atoms): 2,322 to 5,152 s each on 4 vCPUs (AMD EPYC, Intel Xeon).", "r²SCAN relaxation, 127 runs (176 atoms): 468 to 9,899 s each on 16 vCPUs (AMD EPYC, Intel Xeon).", "HSE06 single point, 4 runs (176 atoms): 691 to 1,403 s each on 16 vCPUs (AMD EPYC, Intel Xeon)."]}